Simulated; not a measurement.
{"formula": "LaFe2Si2", "space_group": "I4/mmm", "property": "surface energy and work function", "of": {"face": "(1 0 3)", "termination": "Fe, with Si at 0.38 Å beneath it as cut"}, "method": {"name": "r²SCAN on a slab", "program": "dft", "known_error": "In our r²SCAN tests on four faces of Fe and Ni, work functions were 0.25 to 1.0 eV too low, and Fe's mean surface energy matched measurement; other magnets' are untested."}, "notes": ["The slab was started in the crystal's magnetic order, and no other was tried at the face.", "The surface stress is rough: in our test on one face of a metal, it went from 0.8 to 1.9 N/m with the mesh and the thickness.", "The moments are sizes, for each element's outermost atoms, however deep those lie. Each is within a sphere whose radius is about 0.4 of its atom's shortest bond, so a change in that bond at the face changes the value by that alone.", "The cut breaks 18.3 La–Fe (3.26 Å), 12.2 La–Si (3.16 to 3.24 Å), 6.1 Fe–Fe (2.86 to 2.96 Å), 6.1 Fe–Si (2.38 Å) and 3.0 Si–Si (2.66 Å) bonds per nm², for the two new faces together.", "The slab is bare and stoichiometric. A learned potential (PET-OMat) chose its cut and starting positions, from which r²SCAN relaxed it. A reconstruction may have been missed, and no other thickness was tried.", "The remaining notes are on the crystal's structure and ground state.", "r²SCAN puts the magnetic metals Cr, Fe and Co too low in energy beside many of their compounds, so one that has been made can seem unstable, most of all where that element is among its competing phases.", "r²SCAN can give a metal moments that are too large, or that the real one lacks, and can choose the wrong order."], "caution": "The crystal's structure or ground state is in some doubt; see the notes after the results.", "structure": {"cell": {"a": 4.116, "c": 10.124}, "sites": [["La", "2a", 0, 0, 0], ["Fe", "4d", 0, 0.5, 0.25], ["Si", "4e", 0, 0, 0.3687]], "relaxed_in": "r²SCAN", "starting_structure": "a calculated one from the Materials Project", "slab": {"atoms": 40, "thickness_A": 10.4, "surface_cell": {"a": 8.29, "b": 8.23, "gamma": 105.8}}}, "values": {"surface_energy_J_per_m2": 1.28, "work_function_eV": 3.65, "tensile_surface_stress_averaged_over_directions_N_per_m": -0.4, "outer_atoms_move_out_from_slab_middle_A": {"Fe": -0.29}, "moment_within_spheres_of_topmost_atoms_μB": {"Fe": 2.58}, "their_moment_within_spheres_in_the_crystal_μB": {"Fe": 2.43}}, "ground_state": {"method": "r²SCAN", "program": "dft", "energy_above_hull_meV_per_atom": 26, "magnetic_order": "antiferromagnetic"}, "notes_on_the_results": {"notes": ["The remaining notes are on the crystal's structure and ground state.", "In its magnetic order, a distortion strains the crystal by up to 1.6%, which is averaged out in the structure that is given."]}, "run_times": {"this_property": ["The learned potential PET-OMat, first guess at the structure, which DFT may not use (10 atoms): 9 s on 4 vCPUs (AMD EPYC).", "The learned potential PET-OMat, screening and relaxations of candidate slabs, 3 runs (at most 96 atoms): from 49 s (1 face) to 3.3 min (12 faces) on 16 vCPUs, summing to 5.1 min.", "r²SCAN relaxation in a fixed cell, 5 runs (spin-polarised, cell with vacuum): from 48 s (30 atoms, 49 k-points, 5 steps) to 4.7 min (60 atoms, 20 k-points, 10 steps) on 16 vCPUs (AMD EPYC), summing to 9.6 min.", "r²SCAN single point, 9 runs (spin-polarised): from 34 s (10 atoms, 1,300 k-points) to 3.6 min (60 atoms, 35 k-points, cell with vacuum) on 16 vCPUs, summing to 14 min.", "Together these used 7.6 vCPU-hours.", "These runs were for 5 cuts of its faces together."]}}